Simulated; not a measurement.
{"formula": "NaTl3Cl6", "space_group": "P2_1/c", "property": "relaxed structure and formation energy", "method": {"name": "r²SCAN+rVV10", "program": "our DFT code"}, "notes": ["A learned potential took the relaxation's first steps, and DFT finished it. No distortion of lower symmetry was looked for, except any that an order of spins or orbitals brings, so the crystal may be unstable against one.", "The values with spin–orbit coupling rest on a further run, with no atom moved. All the others leave it out. In our tests on six compounds, our DFT code and VASP differed by 0.01 eV per atom on average in the coupling's effect on the formation energy.", "The hull is built from a list of measured and predicted phases of these elements, in the same method. Most of those were relaxed by a learned potential and then loosely by DFT, which in a few left the potential's cell as it was.", "Without spin–orbit coupling, which lowers free atoms of Tl, Pb, Bi and Po, the cohesive energy is too high.", "A label such as Tl1 counts that element's sites, in the structure's order.", "The formation energy is relative to bcc Na, hcp Tl and Cl₂ molecules.", "Our list of phases has no other structure of this formula, so none was compared.", "The gap of a halide in r²SCAN+rVV10 is typically 25 to 35% too narrow, by our tests."], "structure": {"cell": {"a": 7.05, "b": 7.496, "c": 12.489, "beta": 123.75}, "sites": [["Na", "2a", 0, 0, 0], ["Tl", "2d", 0.5, 0, 0.5], ["Tl", "4e", 0.2254, 0.0747, 0.7502], ["Cl", "4e", 0.1567, 0.1859, 0.4615], ["Cl", "4e", 0.279, 0.7042, 0.4622], ["Cl", "4e", 0.3387, 0.0092, 0.2556]], "relaxed_in": "r²SCAN+rVV10", "before_relaxation": {"source": "a calculated one from the Alexandria database", "space_group": "P2_1/c", "cell": {"a": 7.306, "b": 7.691, "c": 12.794, "beta": 124.35}, "sites": [["Na", "2a", 0, 0, 0], ["Tl", "2d", 0.5, 0, 0.5], ["Tl", "4e", 0.2302, 0.0714, 0.7497], ["Cl", "4e", 0.1625, 0.1872, 0.4583], ["Cl", "4e", 0.2716, 0.7114, 0.4564], ["Cl", "4e", 0.3477, 0.0196, 0.2577]]}}, "values": {"formation_energy_eV_per_atom": -1.318, "energy_above_hull_meV_per_atom": 1, "cohesive_energy_eV_per_atom": 2.92, "band_gap_eV": 2.09, "gap_is_direct": false, "least_direct_gap_eV": 2.16, "density_g_per_cm3": 5.14, "volume_Å3_per_atom": 27.44, "magnetic_order": "none", "formation_energy_with_spin_orbit_eV_per_atom": -1.272, "band_gap_with_spin_orbit_eV": 2.1, "least_direct_gap_with_spin_orbit_eV": 2.17, "dimensions_of_bonding": 3, "is_polar": false, "nearest_neighbours_Å": {"Tl–Cl": 2.6, "Na–Cl": 2.73}, "neighbours": {"Na": "6 Cl (4 at 2.73 and 2 at 2.75 Å) [NaCl₆ octahedron]", "Tl1": "6 Cl at 2.60 Å [TlCl₆ octahedron]", "Tl2": "8 Cl at 3.18 to 3.48 Å [1 more Cl at 3.99 Å]", "Cl1": "4 Tl (1 at 2.60 and 3 at 3.19 to 3.46 Å) and 1 Na at 2.75 Å", "Cl2": "4 Tl (1 at 2.60 and 3 at 3.23 to 3.48 Å) and 1 Na at 2.73 Å", "Cl3": "3 Tl (1 at 2.60, 1 at 3.18 and 1 at 3.21 Å) and 1 Na at 2.73 Å"}, "lowest_mixture_of_other_formulas": [{"formula": "Tl2Cl3", "space_group": "Pnma", "share_of_atoms": 0.667, "formation_energy_eV_per_atom": -1.147, "structure_is_from": "the Materials Project"}, {"formula": "Na3TlCl6", "space_group": "P-31c", "share_of_atoms": 0.333, "formation_energy_eV_per_atom": -1.665, "structure_is_by_analogy": true}], "energy_above_that_mixture_meV_per_atom": 1}, "notes_on_the_results": {"notes": ["Through its 6 Cl, Na shares faces with 2 Tl, edges with 4 Tl, and corners with 8 Tl. Through its 6 Cl, Tl1 shares faces with 2 Tl, edges with 4 Tl, and corners with 6 Na and 2 Tl (Tl–Cl–Tl 119°). Through its 8 Cl, Tl2 shares faces with 1 Na and 1 Tl, edges with 2 Na and 6 Tl, and corners with 1 Na and 7 Tl.", "The relaxed crystal is itself among the listed phases, one from Alexandria.", "No moments survive from a start with parallel spins.", "The band gap is indirect, from a point near k = (0.08, 0.41, −0.08) to Γ. The least direct gap lies at Γ. Here k is in the reciprocal axes of the conventional cell."], "on_the_method": {"known_error": "On compounds with a large volume per atom in our tests, it missed measured formation enthalpies by 0.06 eV per atom and volumes by 1.7% on average. Its competing phases and elements may have used any of our builds. Put on one zero, their energies agreed within 0.13 meV per atom in nine of ten, but about one magnetic run in fifty ended in another state."}}, "run_times": {"relaxation_and_ground_state": ["The learned potential PET-MAD, first guess at the structure, which DFT may not use (20 atoms): 21 s on 4 vCPUs (AMD EPYC).", "Our DFT code, r²SCAN+rVV10 single point (20 atoms, 24 k-points, spin-polarised): 13 s on 16 vCPUs (Intel Xeon).", "Our DFT code, r²SCAN+rVV10 single point (20 atoms, 12 k-points): 13 s on 4 vCPUs (Intel Xeon).", "Our DFT code, r²SCAN+rVV10 relaxation, 2 runs (20 atoms): 13 s (72 k-points, 2 steps) and 14 s (24 k-points, 8 steps) on 16 vCPUs (Intel Xeon).", "Our DFT code, r²SCAN+rVV10 single point with band energies, 3 runs (20 atoms, 24 k-points): from 6 s (bands at 11 k-points) to 18 s (bands at 53 k-points) on 16 vCPUs (Intel Xeon), summing to 31 s.", "Our DFT code, r²SCAN+rVV10+SOC single point with band energies (20 atoms, 12 k-points, bands at 15 k-points): 14 s on 16 vCPUs (AMD EPYC).", "Together these used 25 vCPU-minutes."]}}